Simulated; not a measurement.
{"formula": "Cu2CoSnS4", "space_group": "I-42m", "property": "the electronic and static permittivities, Born charges and optical vibrations at Γ", "method": {"name": "the dielectric response, starting from the crystal as relaxed in r²SCANh", "program": "our DFT code", "run_in": "r²SCAN, with PBEsol+U's ε∞", "as_run": ["A magnet's response isn't set up here in r²SCANh, so the crystal was relaxed again in r²SCAN. Its cell is then 0.9% smaller, and its gap on the k-mesh is 0.74 eV."], "in_general": "Perturbation theory gives the electronic permittivity and, except in most magnets, the Born charges. Where it can't take the ground state's functional, another stands in. Harmonic vibrations give the ions' part. Against measurements, r²SCAN's electronic permittivity was typically 5% off (HSE06's 2%), at worst 31% high or 66% low, and the top frequency 3%. Across 120 crystals, r²SCAN's static permittivity was typically 4% off below 20, and 21% above. Our DFT code gives the electrons' response and force constants. A repeat uses VASP. Our own scripts take slopes where runs give only forces or Berry phases, impose symmetry and sum rules, find the modes, and apply Gonze and Lee's formulas."}, "caution": "Some of these results are doubtful; see the notes after them.", "structure": {"cell": {"a": 5.385, "c": 10.777}, "sites": [["Cu", "4d", 0, 0.5, 0.25], ["Co", "2a", 0, 0, 0], ["Sn", "2b", 0, 0, 0.5], ["S", "8i", 0.2403, 0.2403, 0.1307]], "relaxed_in": "r²SCANh", "starting_structure": "a measured one from the Crystallography Open Database"}, "values": {"electronic_permittivity": "12.9 (in PBEsol+U, on the structure from r²SCAN)", "static_permittivity": 14.7, "refractive_index": "3.592 (in PBEsol+U, on the structure from r²SCAN)", "birefringence": "0.12 (in PBEsol+U, on the structure from r²SCAN)", "lowest_optical_vibration_at_Γ_in_cm⁻¹": "82 (in r²SCAN)", "highest_vibration_at_Γ_without_the_longitudinal_shift_in_cm⁻¹": "343 (in r²SCAN)", "highest_vibration_at_Γ_with_the_longitudinal_shift_in_cm⁻¹": 345}, "notes_on_the_results": {"notes": ["A magnet's response isn't set up here in r²SCANh, so the crystal was relaxed again in r²SCAN. Its cell is then 0.9% smaller, and its gap on the k-mesh is 0.74 eV.", "Our DFT code calculated the vibrations at Γ and the Born charges in r²SCAN, from the forces and the Berry phases with atoms moved, for the relaxed crystal, in its magnetic order and averaged over that order's domains. Perturbation theory here doesn't take that functional with spin, so the electronic permittivity is PBEsol+U's, on the same structure. HSE06 gave no electronic permittivity. The response to a field didn't converge with the k-points of our usual mesh, and no finer one was run. So PBEsol stood in, with a U of 3.32 eV on Co. In our tests PBEsol+U's value was 8 to 34% above HSE06's in seven magnets, so it doesn't compare well with another crystal's in HSE06.", "Electronic permittivity ε∞, with the ions held: 12.61 in the plane of a and b and 13.48 along c, with a mean of 12.90. Well below the gap and above the vibrations, the mean gives a refractive index of 3.592, and the birefringence is 0.120, with the higher index for a field along c.", "Born charges in e, as means over directions: Cu +0.62, Co +1.31 (principal values +1.01, +1.46 and +1.46), Sn +3.24 (principal values +2.81, +3.45 and +3.45), S −1.45 (principal values −2.26, −1.19 and −0.89).", "Static permittivity, with the ions free and the cell held: 14.7 in the plane of a and b and 14.7 along c, with a mean of 14.7. Of the 1.81 that the ions add to the mean, 0.53 comes from the vibration at 328 cm⁻¹ (kinetic energy 83% S and 16% Sn), 0.45 from that at 254 cm⁻¹ (74% S and 22% Cu) and 0.24 from that at 314 cm⁻¹ (59% S and 31% Co). The lowest vibration that adds 0.1 or more is at 111 cm⁻¹ (48% Sn, 33% Co and 17% S), and adds 0.10. The polar vibrations' mean frequency, weighted by what each adds and taken over inverse squares, is 224 cm⁻¹. That leaves out those under 109 cm⁻¹, which together add only 0.08.", "Optical vibrations at Γ, without the longitudinal shift, in cm⁻¹: 82* (×2), 89, 109* (×2), 111*, 158*, 168* (×2), 254* (×2), 283, 289, 306, 308* (×2), 314*, 316, 328* (×2), 343*. Those marked * are infrared-active. The lowest one's kinetic energy is 48% Cu, 27% Sn and 16% S, and the highest one's 85% S. With the field that a long polar wave brings, the highest frequency in any direction is 345 cm⁻¹.", "For comparison, the crystal was relaxed again and calculated wholly in PBEsol, with a U of 3.32 eV on Co. Its volume there is 1.7% smaller. That gives a mean electronic permittivity of 13.16 and a static one of 15.0, with the lowest vibration at 80 cm⁻¹."], "on_the_method": {"caveats": ["Our DFT code calculated the vibrations at Γ and the Born charges in r²SCAN, from the forces and the Berry phases with atoms moved, for the relaxed crystal, in its magnetic order and averaged over that order's domains. Perturbation theory here doesn't take that functional with spin, so the electronic permittivity is PBEsol+U's, on the same structure. HSE06 gave no electronic permittivity. The response to a field didn't converge with the k-points of our usual mesh, and no finer one was run. So PBEsol stood in, with a U of 3.32 eV on Co. In our tests PBEsol+U's value was 8 to 34% above HSE06's in seven magnets, so it doesn't compare well with another crystal's in HSE06."]}}, "run_times": {"this_calculation": ["Our DFT code, r²SCAN single point (16 atoms, 30 k-points, spin-polarised): 16 s on 4 vCPUs (Intel Xeon).", "Our DFT code, r²SCAN single point, 2 runs (16 atoms, spin-polarised): 16 s (128 k-points) and 27 s (192 k-points) on 16 vCPUs (AMD EPYC).", "Our DFT code, r²SCAN relaxation (16 atoms, 64 k-points, spin-polarised, 5 steps): 14 s on 16 vCPUs (AMD EPYC).", "Our DFT code, r²SCAN single point with band energies, 2 runs (16 atoms, 128 k-points, spin-polarised): 27 s (bands at 40 k-points) and 80 s (bands at 143 k-points) on 16 vCPUs.", "Our DFT code, r²SCAN finite-difference Γ-point phonons with their ground state (16 atoms, 128 k-points, spin-polarised): 33 min on 16 vCPUs (AMD EPYC).", "Our DFT code, r²SCAN single point with Berry-phase polarisation, 25 runs (16 atoms, 7×7×7 k-mesh, spin-polarised): 5.5 to 15 min each on 16 vCPUs, summing to 3.6 h.", "Our DFT code, HSE06 single point (16 atoms, 30 k-points, spin-polarised): 76 s on 16 vCPUs (Intel Xeon).", "Our DFT code, HSE06 DFPT permittivity and Born charges with their ground state (16 atoms, 30 k-points, spin-polarised): 92 min on 32 vCPUs (Intel Xeon).", "Our DFT code, PBEsol+U single point, 6 runs (16 atoms, spin-polarised): from 8 s (25 k-points, light settings) to 17 s (30 k-points) on 4 vCPUs, summing to 65 s.", "Our DFT code, PBEsol+U single point, 3 runs (16 atoms, spin-polarised): from 13 s (144 k-points) to 25 s (192 k-points) on 16 vCPUs (AMD EPYC), summing to 59 s.", "Our DFT code, PBEsol+U search for the lowest filling of the orbitals, 3 runs (16 atoms, 15 k-points, spin-polarised, light settings): 12 to 26 s each on 4 vCPUs, summing to 51 s.", "Our DFT code, PBEsol+U single point with band energies, 4 runs (16 atoms, spin-polarised): from 14 s (144 k-points, bands at 21 k-points) to 3.4 min (128 k-points, bands at 142 k-points) on 16 vCPUs, summing to 5.8 min.", "Our DFT code, PBEsol+U DFPT permittivity and Born charges with their ground state (16 atoms, 128 k-points, spin-polarised): 14 min on 32 vCPUs (AMD EPYC).", "Our DFT code, PBEsol+U relaxation (16 atoms, 64 k-points, spin-polarised, 5 steps): 13 s on 16 vCPUs (AMD EPYC).", "Our DFT code, PBEsol+U DFPT Γ-point phonons, permittivity and Born charges with their ground state (16 atoms, 144 k-points, spin-polarised): 28 min on 32 vCPUs (AMD EPYC).", "Together these used 141 vCPU-hours."]}}